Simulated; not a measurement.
{"formula": "BaRu2O6", "space_group": "P-31m", "property": "phonon spectrum", "method": {"name": "harmonic phonons by finite displacements in r²SCAN", "program": "The DFT code for the forces and phonopy 4.13 for the interpolation, with our own scripts for the force constants and sums", "known_error": "In our tests of r²SCAN on magnetic insulators, mostly with a U, the highest optical frequency at Γ, without any longitudinal shift, was typically 1% from the measured one and at worst 35% (17 crystals), and the entropy, which lacks the spins' part, up to 22% too low (4)."}, "notes": ["The force constants are from frozen waves at 8 distinct wavevectors, on a superlattice that is at least 11 Å across.", "The LO–TO splitting is from Born charges and ε∞ found by perturbation theory with PBEsol+U, on the crystal as relaxed in PBEsol+U, with a U of 3.5 eV on Ru, so the longitudinal modes and the highest frequency are less sure than the rest.", "The sums over the modes are given whether or not the crystal survives to each temperature, and leave out anharmonicity, thermal expansion and the spins' part.", "An instability between the calculated wavevectors could be missed, as could a weak one to a uniform strain.", "The Debye temperature is that of a Debye spectrum with the same mean frequency, and can lie far from the usual one, which rests on the sound waves.", "The dispersion's lines are in the reciprocal axes of the conventional cell, and run from Γ up to the wave that doubles the primitive cell. A point with * is interpolated, which is least sure for the lowest branches, and can make a real mode imaginary. At ζ = 0 the longitudinal modes have their shift for that direction.", "The remaining notes are on the crystal's structure and ground state.", "r²SCAN can choose the wrong magnetic order, or give one to a crystal that really has none."], "caution": "The crystal's structure or ground state is in some doubt; see the notes after the results.", "values": {"has_imaginary_modes": false, "highest_frequency_cm-1": 654, "optical_frequencies_at_gamma_cm-1": [92, 92, 103, 177, 207, 207, 234, 304, 304, 310, 341, 341, 464, 464, 481, 494, 494, 531, 536, 536, 576, 576, 646, 651], "frequencies_at_zone_boundary_cm-1": {"L": [32, 70, 79, 99, 115, 124, 207, 208, 209, 244, 258, 263, 274, 335, 337, 435, 503, 515, 516, 525, 531, 550, 575, 576, 599, 633, 645], "M": [54, 58, 82, 99, 111, 118, 211, 211, 212, 250, 250, 270, 272, 329, 333, 437, 504, 508, 516, 523, 527, 533, 576, 583, 619, 634, 654], "A": [58, 58, 75, 75, 92, 142, 179, 196, 196, 241, 301, 310, 310, 340, 340, 468, 468, 484, 508, 508, 536, 536, 560, 560, 630, 646, 648]}, "dispersion_cm-1": {"(ζ, 0, 0)": {"ζ = 0": [0, 0, 0, 92, 100, 103, 177, 207, 207, 234, 304, 310, 316, 341, 341, 464, 481, 494, 494, 531, 536, 536, 576, 576, 631, 646, 651], "ζ = 1/4": [27, 57, 81, 87, 101, 129, 165, 208, 212, 244, 282, 286, 306, 331, 334, 452, 494, 504, 513, 522, 525, 536, 576, 577, 635, 638, 649], "ζ = 1/2": [54, 58, 82, 99, 111, 118, 211, 211, 212, 250, 250, 270, 272, 329, 333, 437, 504, 508, 516, 523, 527, 533, 576, 583, 619, 634, 654]}, "(ζ, ζ, 0)": {"ζ = 0": [0, 0, 0, 92, 100, 103, 177, 207, 207, 234, 304, 310, 316, 341, 341, 464, 481, 494, 494, 531, 536, 536, 576, 576, 631, 646, 651], "ζ = 1/3*": [66, 66, 103, 103, 103, 115, 193, 206, 206, 255, 255, 291, 295, 295, 336, 402, 503, 503, 520, 520, 535, 537, 584, 584, 620, 643, 643], "ζ = 1/2": [54, 58, 82, 99, 111, 118, 211, 211, 212, 250, 250, 270, 272, 329, 333, 437, 504, 508, 516, 523, 527, 533, 576, 583, 619, 634, 654]}, "(0, 0, ζ)": {"ζ = 0": [0, 0, 0, 92, 92, 145, 177, 207, 207, 240, 304, 304, 310, 341, 341, 464, 464, 481, 494, 494, 536, 536, 576, 576, 617, 646, 651], "ζ = 1/4*": [36, 36, 61, 87, 87, 145, 178, 202, 202, 240, 306, 307, 307, 341, 341, 466, 466, 482, 500, 500, 536, 536, 569, 569, 623, 646, 650], "ζ = 1/2": [58, 58, 75, 75, 92, 142, 179, 196, 196, 241, 301, 310, 310, 340, 340, 468, 468, 484, 508, 508, 536, 536, 560, 560, 630, 646, 648]}}, "density_of_states": {"bin_width_cm-1": 40, "percent_of_modes": [1, 9, 9, 4, 4, 7, 9, 6, 6, 0, 2, 2, 12, 10, 8, 6, 4]}, "mean_frequency_cm-1": 351, "mean_frequency_by_element_cm-1": {"Ba": 88, "Ru": 254, "O": 427}, "debye_temperature_of_the_mean_frequency_K": 673, "widest_gap_cm-1": 59, "branch_groups": [{"branches": 9, "range_cm-1": [0, 225], "kinetic_energy_percent": {"Ru": 35, "Ba": 33, "O": 33}}, {"branches": 6, "range_cm-1": [234, 343], "kinetic_energy_percent": {"O": 68, "Ru": 31}}, {"branches": 12, "range_cm-1": [402, 654], "kinetic_energy_percent": {"O": 92}}], "zero_point_energy_meV_per_atom": 65.3, "vibrational_free_energy_meV_per_atom": {"50 K": 65, "100 K": 63, "200 K": 52, "298 K": 34, "600 K": -57, "1000 K": -233}, "vibrational_entropy_J_per_K_mol_atoms": {"50 K": 2.2, "100 K": 6.2, "200 K": 14.1, "298 K": 20.9, "600 K": 35.9, "1000 K": 48.1}, "isochoric_heat_capacity_J_per_K_mol_atoms": {"50 K": 3.8, "100 K": 8.1, "200 K": 15.1, "298 K": 19.1, "600 K": 23.2, "1000 K": 24.3}, "isochoric_specific_heat_at_298_K_J_per_g_K": 0.394, "mean_on_site_force_constant_N_per_m": {"Ba": 75, "Ru": 537, "O": 199}, "rms_displacement_along_one_axis_at_298_K_Å": {"Ba": 0.1, "Ru": 0.075, "O": 0.099}, "rms_displacement_along_one_axis_at_0_K_Å": {"Ba": 0.04, "Ru": 0.033, "O": 0.058}, "rms_displacement_by_axis_at_298_K_Å": {"Ba": {"c": 0.081, "perpendicular to c": 0.108}, "Ru": {"c": 0.086, "perpendicular to c": 0.069}, "O": {"c": 0.108, "perpendicular to c": 0.095}}}, "structure": {"cell": {"a": 5.248, "c": 5.636}, "sites": [["Ba", "1a", 0, 0, 0], ["Ru", "2d", "1/3", "2/3", 0.5], ["O", "6k", 0.385, 0, 0.3123]], "relaxed_in": "r²SCAN", "starting_structure": "a calculated one from the Open Quantum Materials Database"}, "ground_state": {"method": "r²SCAN", "program": "dft", "energy_above_hull_meV_per_atom": 0, "magnetic_order": "antiferromagnetic"}, "notes_on_the_results": {"notes": ["The optical frequencies at Γ are without the shift of the longitudinal modes, which takes none above the highest.", "The zone's boundary is listed only where a wave doubles the cell. The softest mode there has 48% of its kinetic energy on Ba, 31% on Ru and 22% on O, and moves the atoms mostly perpendicular to c.", "The forces are those of its calculated antiferromagnetic order at 0 K.", "The remaining notes are on the crystal's structure and ground state.", "Without a U, the gap in r²SCAN of a compound with moments on an open d shell can be several times too narrow.", "The ground state leaves out spin–orbit coupling, which is strong on Ru, and can change or remove the moments, and with them the order and any gap."]}, "run_times": {"this_property": ["r²SCAN single point (9 atoms, 8×8×8 k-mesh, spin-polarised): 49 s on 4 vCPUs (AMD EPYC).", "r²SCAN single point, 48 runs (spin-polarised): from 44 s (18 atoms, 256 k-points) to 3.5 min (36 atoms, 128 k-points) on 16 vCPUs, summing to 89 min.", "r²SCAN single point, 11 runs (spin-polarised): from 19 s (9 atoms, 8×8×8 k-mesh) to 62 s (18 atoms, 256 k-points) on 16 vCPUs (AMD EPYC), summing to 6.1 min.", "PBEsol+U single point, 2 runs (9 atoms, spin-polarised): 9 s (81 k-points) and 17 s (7×7×7 k-mesh) on 4 vCPUs (AMD EPYC).", "PBEsol+U relaxation (9 atoms, 81 k-points, spin-polarised, 6 steps): 13 s on 4 vCPUs (AMD EPYC).", "PBEsol+U single point with band energies, 3 runs (9 atoms, 7×7×7 k-mesh, spin-polarised): from 16 s (bands at 16 k-points) to 28 s (bands at 66 k-points) on 4 vCPUs (AMD EPYC), summing to 67 s.", "PBEsol+U DFPT permittivity and Born charges with their ground state (9 atoms, 6×6×6 k-mesh, 6×6×6 k-mesh for the field's response in a reduced basis, 800-point k-mesh for the sum of the electric susceptibility, spin-polarised): 1.9 min on 16 vCPUs (AMD EPYC).", "phonopy, phonon spectrum and thermal properties from given force constants (9 atoms): 3 s on 4 vCPUs (AMD EPYC).", "phonopy, phonon density of states from given force constants (9 atoms): 2 s on 4 vCPUs (AMD EPYC).", "phonopy, phonon dispersion from given force constants (9 atoms): 2 s on 4 vCPUs (AMD EPYC).", "Together these used 26 vCPU-hours."]}}